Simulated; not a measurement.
{"formula": "Mg4Zr", "space_group": "I4/mmm", "property": "plasma frequency and Fermi velocity", "method": {"name": "r²SCAN", "program": "The DFT code and BoltzTraP2 26.3.1", "known_error": "In our tests on 28 metals, its plasma frequencies missed the measured ones by 13% in the median and were mostly too high, most of all in the magnets Fe and FeSn, at 1.7 and 2.6 times the measured."}, "notes": ["BoltzTraP2 interpolated the bands from 456 irreducible k-points. The sums over the Fermi surface are at 300 K, without spin–orbit coupling. The plasma frequency is Drude's, unscreened. All electrons are taken to have one mean free path λ, which isn't calculated. Correlations that make electrons heavier are left out."], "values": {"plasma_frequency_eV": 4.73, "rms_fermi_velocity_1e5_m_per_s": 6.26, "resistivity_times_mean_free_path_1e-16_ohm_m2": 14.6, "lowest_plasma_frequency_eV": 3.23, "highest_plasma_frequency_eV": 5.32, "resistivity_times_mean_free_path_along_best_axis_1e-16_ohm_m2": 11.8, "resistivity_times_mean_free_path_along_worst_axis_1e-16_ohm_m2": 27.6}, "structure": {"cell": {"a": 3.198, "c": 21.797}, "sites": [["Mg", "4e", 0, 0, 0.2008], ["Mg", "4e", 0, 0, 0.3987], ["Zr", "2a", 0, 0, 0]], "relaxed_in": "r²SCAN", "starting_structure": "a calculated one from the Alexandria database"}, "ground_state": {"method": "r²SCAN", "program": "dft", "energy_above_hull_meV_per_atom": 16, "magnetic_order": "none"}, "notes_on_the_results": {"notes": ["The plasma frequency is 5.32 eV in the ab plane and 3.23 along c, with a root mean square of 4.73. On their own k-mesh, these sums have 0.49 states per eV and atom at the Fermi level.", "The resistivity times λ is 11.8 × 10⁻¹⁶ Ω m² in the ab plane and 27.6 along c, with a harmonic mean of 14.6."]}, "run_times": {"this_property": ["r²SCAN single point with band energies, 4 runs (5 atoms, 400 k-points): from 10 s (bands at 72 k-points) to 15 s (bands at 320 k-points) on 4 vCPUs (AMD EPYC), summing to 52 s.", "r²SCAN single point with band energies (5 atoms, 400 k-points, bands at 456 k-points): 7 s on 16 vCPUs (AMD EPYC).", "BoltzTraP2, band interpolation and Boltzmann transport, 3 runs (5 atoms, 4 bands): from 7 s (198 irreducible k-points) to 8 s (456 irreducible k-points) on 4 vCPUs (AMD EPYC), summing to 23 s.", "Together these used 6.9 vCPU-minutes."]}}